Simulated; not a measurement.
{"fragment": "CH2CHCHCH2O", "formula": "C4H6O", "face": "Ru(10-11)", "about": "Part of a network of reactions for the thermal atomic layer deposition of Ru on itself. The slab was cut from the crystal at rev-vdW-DF2's lattice (a = 2.711, c = 4.276 Å), and is 6.5 Å thick, with its lowest 50% of atoms held. In rev-vdW-DF2 its surface energy is 10% above that of the lowest face that was tried, (0001). In rev-vdW-DF2's tests of this slab with Cl, CO and an adatom, a finer k-mesh than the energies' moved an energy of adsorption by up to 0.02 eV (1.0%), a wider cell (where the site was the same) by 0.008 eV (0.4%), and more held layers by 0.09 eV (4.8%), where the percentages are of those energies' mean size.", "method": "Plane-wave PAW DFT. rev-vdW-DF2 made the structures and vibrations, from starts that learned potentials proposed, and r²SCAN+rVV10, optB88-vdW and RPBE are single points on those structures. optB88-vdW is close kin to rev-vdW-DF2, so their agreement shows little, and RPBE has no dispersion, so it binds large fragments too weakly. A star marks what is adsorbed. Each fragment is alone in its cell on a clean face, where a film that grows is crowded and rough. Energies are electronic, with no zero-point energy unless they say so. The slab is Ru56, with its lowest 28 atoms held, in a cell of 0.93 nm² by 22.5 Å, with a dipole correction. Its k-mesh is 2×2 shifted for structures and 3×3 for energies, which are extrapolated from a Gaussian smearing of 0.2 eV. Each energy had a search for lower electronic states. rev-vdW-DF2's also tested for a magnet, and the other methods have spin only where it found one. Free molecules and solids were relaxed in rev-vdW-DF2 too, in cells and meshes of their own, and each method has one cutoff for them and the slab. Atoms count as bonded within 1.22 times the sum of their covalent radii plus 0.1 Å, and hollows of different stacking aren't told apart. Wavenumbers are with the slab held still, so by the reduced mass the stretch of a bond to one of its atoms is too low, by up to about half where that atom is much the lighter.", "search": "The learned potential PET-MAD relaxed 112 starts, which were made by docking it at random sites. It then tried 96 changes to the lowest. Another learned potential relaxed 144 more starts. DFT relaxed 5 of the proposed structures.", "known_errors": ["Against 9 binding energies of H, O and small molecules on Ru, Rh and Ir, derived from measurements, the mean absolute error was 0.33 eV (29% of the mean size) in rev-vdW-DF2, 0.49 (43%) in r²SCAN+rVV10, 0.33 (29%) in optB88-vdW and 0.29 (25%) in RPBE. In rev-vdW-DF2, all of them were too strong. RPBE's error is mostly that of NH₃ and two alkanes, which it binds too weakly or not at all. In rev-vdW-DF2, 7 differences between them of over 0.2 eV (0.61 on average) were 25% off, and 100% had the right sign. So rev-vdW-DF2 missed our pass mark (0.2 eV and 25%, with differences under 50% off and 85% right in sign). Trends between faces are barely tested. No measured case had a halogen, a precursor or a large ligand, or was on Mo or a compound.", "A random 75 early fragments were searched again, about three times as hard and from another seed. In rev-vdW-DF2 that found a state over 0.1 eV lower (3% of a mean formation energy) in 6 of them, by at most 0.8 eV. The larger ones among them had had about 50 to 65 starts on PET-MAD, where later ones have 112."], "first_starts_that_became_something_else_on_PET-MAD": {"CH2CHCHCHO* + H*": 21, "CH2CCHCH2O* + H*": 2, "CH2CHCHCO* + 2 H*": 1, "CH2CCHCHO* + 2 H*": 1, "others": 1}, "formation_energy_eV": {"reaction": "4 CH4(g) + H2O(g) → CH2CHCHCH2O* + 6 H2(g)", "rev-vdW-DF2": 2.12, "r²SCAN+rVV10": 2.3, "optB88-vdW": 2.19, "RPBE": 4.28, "range": "2.16 eV, 79% of their mean size (0.18 eV without RPBE)", "signs": "agree"}, "in_rev-vdW-DF2": {"bonded": "C to 2 Ru (×2); H to 1 Ru (×2); C to 1 Ru; O to 2 Ru", "bonds_to_the_slab_Å": {"C1–Ru(s)": [2.13, 2.43], "H2–Ru(s)": [2.0], "C4–Ru(s)": [2.28], "C6–Ru(s)": [2.17, 2.25], "H7–Ru(s)": [1.83], "O11–Ru(s)": [2.06, 2.11]}, "own_bonds_Å": {"C1–H2": 1.15, "C1–C4": 1.47, "C4–C6": 1.45, "C6–H7": 1.19, "C6–C8": 1.52, "C8–O11": 1.43}, "bader_charge_e": -0.91, "bader_charges_e": {"C1": -0.24, "C4": -0.11, "C6": -0.24, "C8": 0.5, "O11": -0.98}, "work_function_eV": {"clean": 5.2, "with_it": 4.32}, "d_band_centre_of_the_bonded_atoms_when_clean_eV": -1.38, "largest_move_of_a_slab_atom_Å": 0.11, "wavenumbers_cm-1": "145 170 188 304 325 334 382 406 440 468 547 614 809 887 927 938 1010 1027 1069 1079 1153 1208 1305 1324 1349 1393 1417 2043 2429 2889 2941 2994 3036", "poses_and_their_eV_above_it_on_the_structures_mesh": [["C to 2 Ru (×2); H to 1 Ru (×2); C to 1 Ru; O to 2 Ru", 0.0], ["C to 2 Ru (×2); C to 1 Ru; H to 1 Ru; O to 2 Ru", 0.12], ["C to 2 Ru; H to 1 Ru; C to 1 Ru (×2); O to 2 Ru", 0.22], ["C to 2 Ru; H to 1 Ru; C to 1 Ru (×2); O to 2 Ru", 0.24], ["C to 1 Ru (×3); O to 2 Ru", 0.37]], "structure_Å": "C1 0.00 0.00 1.75; H2 1.15 -0.05 1.73; H3 -0.33 -0.78 2.45; C4 -0.51 1.36 2.00; H5 -1.30 1.46 2.76; C6 0.26 2.53 1.64; H7 1.41 2.23 1.55; C8 0.18 3.84 2.38; H9 -0.75 3.88 2.99; H10 1.05 3.95 3.06; O11 0.19 4.98 1.51; Ru(s) 1.38 -0.33 -0.23; Ru(s) -1.29 -0.33 0.09; Ru(s) -1.27 2.38 0.11; Ru(s) 1.45 2.41 -0.27; Ru(s) 1.39 5.11 -0.23; Ru(s) -1.29 5.13 0.09"}, "run_times": ["a search for a fragment's poses with the learned potential PET-MAD (67 atoms): 811 s on 16 vCPUs (Intel Xeon).", "relaxations with a learned potential, and not DFT (67 atoms): 24 s on one shared H100.", "rev-vdW-DF2 relaxation of a slab, 6 runs (56 to 67 atoms): 27 to 155 s each on 16 vCPUs (AMD EPYC, Intel Xeon).", "rev-vdW-DF2 single point on a slab, with a search for lower electronic states, 3 runs (56 to 67 atoms): 19 to 252 s each on 16 vCPUs (AMD EPYC).", "r²SCAN+rVV10 single point on a slab, with a search for lower electronic states, 2 runs (56 to 67 atoms): 134 to 411 s each on 16 vCPUs (AMD EPYC, Intel Xeon).", "optB88-vdW single point on a slab, with a search for lower electronic states, 2 runs (56 to 67 atoms): 42 to 45 s each on 16 vCPUs (AMD EPYC).", "RPBE single point on a slab, with a search for lower electronic states, 2 runs (56 to 67 atoms): 65 to 70 s each on 16 vCPUs (Intel Xeon).", "rev-vdW-DF2 force constants of an adsorbate by finite differences in the DFT code, 2 runs (67 atoms): 899 to 1,562 s each on 16 vCPUs (Intel Xeon)."]}